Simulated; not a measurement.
{"formula": "LiV(SO4)2", "space_group": "P1", "property": "orbital make-up of the electronic states", "method": {"name": "r²SCAN+U (U = 1 eV on V), with Löwdin's projections of the states", "program": "our DFT code", "known_error": "In our tests on eleven compounds of Cr to Ni, VASP's U, which acts on other orbitals than our DFT code's, gave the d states 1 to 9 points more of the valence edge, in one made the lowest empty state another band's, and moved the d states' centre up by up to 0.4 eV and the anion's p down by up to 0.6 in the five where those were compared, while another choice of orbitals often changes a share by 10 to 60% of itself."}, "notes": ["Our DFT code projects the states on free atoms' orbitals, made orthogonal by Löwdin's method, and our own script averages over energy, so counts and shares are approximate.", "A shell's centre is the mean energy of the middle 80% of its filled states, over all its element's atoms, and its marks are the means around their 10% and 90% points. Its count includes its share of the bonds, so a formally empty shell has one too.", "What a shell has below the lowest energy that is counted, as in the 2s bands of N, O and F, is left out, so its count can be short.", "Energies are from the valence-band top, and states are counted down to −12 eV. A shell may have gaps between its marks, so its centre is a mean and needn't be a level. Weight in a distant band can pull a mark far out, and the centre too.", "The U lowers the filled states of the shell that it acts on and raises the empty ones, so these figures depend on its size.", "The shares of the highest filled and the lowest empty state are means over any states that are degenerate with them. Those within 0.3 eV can differ, since a flatter band nearby can outweigh that state.", "The rest of the states lies in shells that aren't named, such as most elements' outer s, or in no orbital, as between the atoms. Most metals' empty p shells aren't projected on, so their neighbours' counts and shares take in part of that weight.", "The remaining notes are on the crystal's structure and ground state.", "In our tests on oxides, the gap in r²SCAN with a U missed measured ones by 0.5 eV on average, and was about as often too wide as too narrow.", "r²SCAN+U can choose the wrong magnetic order, or give one to a crystal that really has none."], "caution": "The crystal's structure or ground state is in some doubt; see the notes after the results.", "values": {"filled_shells": {"V 3d": {"electrons_per_atom": 3.0, "centre_eV": -2.3, "lower_mark_eV": -7.7, "upper_mark_eV": -0.1}, "S 3p": {"electrons_per_atom": 1.2, "centre_eV": -7.58, "lower_mark_eV": -8.5, "upper_mark_eV": -4.6}, "O 2p": {"electrons_per_atom": 4.9, "centre_eV": -4.32, "lower_mark_eV": -8.4, "upper_mark_eV": -1.8}}, "shares_within_0.3_eV_of_the_valence_band_top_percent": {"V 3d": 69, "O 2p": 28, "S 3p": 1, "the rest": 2}, "shares_within_0.3_eV_of_the_conduction_band_bottom_percent": {"V 3d": 84, "O 2p": 13, "S 3p": 1, "the rest": 2}, "shares_of_the_highest_filled_state_percent": {"V 3d": 67, "O 2p": 31, "the rest": 2}, "shares_of_the_lowest_empty_state_percent": {"V 3d": 85, "O 2p": 11, "S 3p": 1, "the rest": 2}, "other_spins_edge_below_the_valence_band_top_eV": 1.36, "other_spins_edge_above_the_conduction_band_bottom_eV": 1.29, "top_and_bottom_have_opposite_spins": false}, "structure": {"cell": {"a": 8.29, "b": 8.285, "c": 8.891, "alpha": 90.56, "beta": 117.31, "gamma": 119.81}, "sites": [["Li", "1a", 0, 0, 0], ["Li", "1a", 0.1496, 0.7597, 0.1035], ["Li", "1a", 0.3795, 0.375, 0.1064], ["V", "1a", 0.0531, 0.5134, 0.5378], ["V", "1a", 0.6342, 0.3069, 0.9129], ["V", "1a", 0.6303, 0.8104, 0.4118], ["S", "1a", 0.1248, 0.4153, 0.2145], ["S", "1a", 0.137, 0.2038, 0.7246], ["S", "1a", 0.5426, 0.9052, 0.7125], ["S", "1a", 0.5629, 0.1262, 0.2201], ["S", "1a", 0.8261, 0.6877, 0.2176], ["S", "1a", 0.8416, 0.6194, 0.7236], ["O", "1a", 0.0167, 0.8, 0.8727], ["O", "1a", 0.0479, 0.2153, 0.1561], ["O", "1a", 0.1155, 0.2075, 0.8783], ["O", "1a", 0.1587, 0.4705, 0.3887], ["O", "1a", 0.1984, 0.3928, 0.6878], ["O", "1a", 0.3089, 0.1703, 0.758], ["O", "1a", 0.3231, 0.7795, 0.6885], ["O", "1a", 0.3434, 0.5473, 0.2314], ["O", "1a", 0.3955, 0.1624, 0.1829], ["O", "1a", 0.4772, 0.9205, 0.2244], ["O", "1a", 0.5114, 0.8682, 0.5315], ["O", "1a", 0.6171, 0.1488, 0.0807], ["O", "1a", 0.6233, 0.1129, 0.7677], ["O", "1a", 0.6383, 0.4966, 0.0707], ["O", "1a", 0.6802, 0.4833, 0.7686], ["O", "1a", 0.6919, 0.8621, 0.836], ["O", "1a", 0.7165, 0.6516, 0.5595], ["O", "1a", 0.7221, 0.7769, 0.2457], ["O", "1a", 0.7648, 0.2549, 0.3952], ["O", "1a", 0.9309, 0.0456, 0.5653], ["O", "1a", 0.9386, 0.5247, 0.6912], ["O", "1a", 0.9318, 0.6427, 0.3794], ["O", "1a", 0.9771, 0.4668, 0.082], ["O", "1a", 0.9811, 0.8135, 0.1696]], "relaxed_in": "r²SCAN+U (U = 1 eV on V)", "starting_structure": "a calculated one from the Materials Project"}, "ground_state": {"method": "r²SCAN+U", "program": "our DFT code", "energy_above_hull_meV_per_atom": 16, "magnetic_order": "ferromagnetic"}, "notes_on_the_results": {"notes": ["The remaining notes are on the crystal's structure and ground state.", "The electrons with a U may settle in several states, and this is the lowest that a search found in this cell."]}, "run_times": {"this_property": ["Our DFT code, r²SCAN+U single point with density of states (36 atoms, 4×4×4 k-mesh, 576-point k-mesh for the density of states, spin-polarised): 20 min on 16 vCPUs (Intel Xeon)."]}}